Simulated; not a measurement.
{"formula": "Sr6Ni2RuO12", "space_group": "C2/m", "property": "Bader charges", "method": {"name": "r²SCAN+U (U = 2.4 eV on Ni), with Bader's analysis of the density", "program": "our DFT code", "known_error": "In our tests on over 100 crystals, our DFT code's and VASP's mean charges of an element differed by 0.01 e in the median, and by about 0.3 e at most, in perchlorates, where our DFT code's match a calculation with all the electrons."}, "notes": ["Sites are numbered by element in the order of the structure's list, and are given only where an element's atoms differ by 0.05 e or more.", "A Bader charge is not an oxidation state: in a salt it's usually smaller, and in an alloy it also counts how the atoms share the space.", "Our own script averages the atoms' charges, and gives any maximum of the density on a bond between two like atoms of a non-metal or metalloid to those atoms.", "Electrons between the atoms, as in an electride, count as an atom's unless the density has a maximum there.", "The remaining notes are on the crystal's structure and ground state.", "r²SCAN+U can choose the wrong magnetic order, or give one to a crystal that really has none."], "caution": "The crystal's structure or ground state is in some doubt; see the notes after the results.", "values": {"mean_charges_e": {"Sr": 1.6, "Ni": 1.47, "Ru": 2.13, "O": -1.22}, "charges_of_unlike_sites_e": {"O1": -1.17, "O2": -1.27, "O3": -1.29, "O4": -1.3, "O5": -1.14}, "mean_basin_volumes_Å3": {"Sr": 16.1, "Ni": 7.2, "Ru": 9.2, "O": 13.1}}, "structure": {"cell": {"a": 16.412, "b": 5.445, "c": 6.787, "beta": 113.7}, "sites": [["Sr", "4i", 0.1246, 0, 0.7183], ["Sr", "4i", 0.2189, 0, 0.2855], ["Sr", "4i", 0.4515, 0, 0.7078], ["Ni", "4i", 0.3324, 0, 0.9997], ["Ru", "2a", 0, 0, 0], ["O", "4e", 0.25, 0.25, 0], ["O", "4i", 0.0537, 0, 0.3189], ["O", "4i", 0.2818, 0, 0.6859], ["O", "4i", 0.3859, 0, 0.3141], ["O", "8j", 0.0815, 0.248, 0.9995]], "relaxed_in": "r²SCAN+U (U = 2.4 eV on Ni)", "starting_structure": "a guess, made by putting other elements into another crystal's structure, and relaxing or resizing it with learned potentials"}, "ground_state": {"method": "r²SCAN+U", "program": "our DFT code", "energy_above_hull_meV_per_atom": 1, "magnetic_order": "ferromagnetic", "kind_of_order_is_decided_in_this_method": false}, "notes_on_the_results": {"notes": ["The remaining notes are on the crystal's structure and ground state.", "The magnetic order is undecided, since the lowest states are too close to rank with confidence.", "The crystal comes out as a metal with its U, which suits insulators: a U favours moments, and an order of charges or orbitals that would open a gap can be missed.", "The ground state leaves out spin–orbit coupling, which is strong on Ru, and can change or remove the moments, and with them the order and any gap."]}, "run_times": {"this_property": ["Our DFT code, r²SCAN+U single point with Bader charges (21 atoms, 360 k-points, spin-polarised): 1.9 min on 16 vCPUs (AMD EPYC)."]}}